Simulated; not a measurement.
{"formula": "Lu2ZrO5", "space_group": "Cmcm", "property": "Seebeck coefficient against doping and temperature", "of": {"carriers": "holes"}, "method": {"name": "Boltzmann equation at a constant relaxation time, on r²SCAN's bands with spin–orbit coupling", "program": "The DFT code and BoltzTraP2 26.3.1", "known_error": "In our only tests with gaps over 1 eV in r²SCAN, on three oxides and TiCoSb, whose gaps reach 2.2 eV, it fell short of all 14 measured coefficients, typically by a third. Our checks add no k-points between the lines that a note describes, so a value can occasionally be off by several times what they show, above all where many bands cross near an edge, as in a supercell."}, "notes": ["r²SCAN puts lutetium's filled 4f level too high, which may make the holes too heavy. In our tests on 66 wide-gap oxides of Lu, their conductivity mass in r²SCAN was typically 1.5 times that on HSE06's bands, and in 20 it was over twice that.", "Each mass is that of one parabolic band with as many holes and the same conductivity or Seebeck coefficient.", "The values without an axis are for grains of all orientations side by side.", "While one sign of carrier conducts, the coefficient depends on how the relaxation time changes with energy, and not on its length. The second set of values has scattering in proportion to the density of states, which in doped crystals missed measurements by more, nearly always falling short, and sometimes had the wrong sign.", "Doping only moves the Fermi level in the static crystal's bands, which is crude at 10²¹ per cm³. Phonon drag and polarons are left out, and whether the crystal can be so doped or so heated isn't calculated.", "The remaining notes are on the crystal's structure and ground state.", "The gap in r²SCAN is typically 20 to 30% too narrow, by our tests."], "caution": "Some of these results are doubtful; see the notes after them.", "structure": {"cell": {"a": 4.059, "b": 10.937, "c": 10.772}, "sites": [["Lu", "8f", 0, 0.1397, 0.0641], ["Zr", "4c", 0, 0.8201, 0.25], ["O", "4c", 0, 0.2556, 0.25], ["O", "8f", 0, 0.0481, 0.6182], ["O", "8f", 0, 0.2948, 0.5828]], "relaxed_in": "r²SCAN", "starting_structure": "a calculated one, made by putting other elements into a structure from the Materials Project or the Crystallography Open Database and relaxing it with the learned potential PET-OMat"}, "values": {"net_doping_per_cm3": [1e+18, 1e+19, 1e+20, 1e+21], "seebeck_coefficient_microvolt_per_K": {"300 K": [654, 456, 262, 94], "600 K": [743, 545, 348, 158], "900 K": [793, 595, 397, 202]}, "seebeck_coefficient_with_scattering_by_density_of_states_microvolt_per_K": {"300 K": [594, 396, 203, 34], "600 K": [683, 484, 287, 96], "900 K": [738, 540, 342, 145]}, "seebeck_coefficient_by_axis_microvolt_per_K": {"a": {"300 K": [651, 453, 259, 86], "600 K": [734, 536, 338, 148], "900 K": [788, 590, 392, 198]}, "b": {"300 K": [657, 459, 265, 104], "600 K": [755, 557, 360, 173], "900 K": [802, 604, 406, 211]}, "c": {"300 K": [654, 456, 262, 93], "600 K": [740, 542, 345, 155], "900 K": [789, 590, 392, 197]}}, "conductivity_over_relaxation_time_1e18_per_ohm_m_s": {"300 K": [0.01, 0.1, 0.99, 7.5], "600 K": [0.006, 0.06, 0.58, 4.8], "900 K": [0.0036, 0.036, 0.35, 3.1]}, "conductivity_over_relaxation_time_by_axis_1e18_per_ohm_m_s": {"a": {"300 K": [0.0091, 0.091, 0.88, 6.5], "600 K": [0.0051, 0.051, 0.49, 3.9], "900 K": [0.0029, 0.029, 0.29, 2.5]}, "b": {"300 K": [0.0086, 0.085, 0.83, 6.5], "600 K": [0.0054, 0.054, 0.53, 4.5], "900 K": [0.0034, 0.034, 0.33, 3.0]}, "c": {"300 K": [0.013, 0.13, 1.3, 9.5], "600 K": [0.0075, 0.075, 0.73, 6.0], "900 K": [0.0044, 0.044, 0.44, 3.8]}}, "fermi_level_below_the_valence_band_top_eV": {"300 K": [-0.14, -0.08, -0.01, 0.08], "600 K": [-0.34, -0.22, -0.1, 0.03], "900 K": [-0.58, -0.4, -0.22, -0.03]}, "conductivity_mass_in_electron_masses": {"300 K": [2.8, 2.8, 2.9, 3.8], "600 K": [4.7, 4.7, 4.8, 5.9], "900 K": [7.9, 7.9, 8.0, 9.1]}, "seebeck_mass_in_electron_masses": {"300 K": [3.5, 3.5, 3.5, 3.4], "600 K": [3.5, 3.5, 3.4, 3.3], "900 K": [3.4, 3.4, 3.4, 3.2]}, "highest_power_factor_over_relaxation_time_1e10_W_per_m_K2_s": {"300 K": 8.6, "600 K": 12, "900 K": 13}, "doping_at_that_power_factor_per_cm3": {"300 K": 4e+20, "600 K": 7e+20, "900 K": 1e+21}, "seebeck_coefficient_at_that_power_factor_microvolt_per_K": {"300 K": 163, "600 K": 186, "900 K": 202}, "gap_of_these_bands_eV": 4.41}, "ground_state": {"method": "r²SCAN", "program": "dft", "energy_above_hull_meV_per_atom": 37, "magnetic_order": "none"}, "notes_on_the_results": {"notes": ["The bands have a gap of 4.41 eV, against a gap of 4.54 eV without spin–orbit coupling.", "Within 0.3 eV of their top, the valence bands have maxima at a point near k = (0.32, 0.01, 0) (2 valleys), at Γ (one valley, 0.17 eV lower), at a point near k = (0.3, 0.01, 0.5) (2 valleys, 0.17 eV lower) and at a point near k = (0.26, 0.01, 0.5) (2 valleys, 0.30 eV lower). Here k is in the reciprocal axes of the conventional cell. Valleys with a barrier of under 15 meV between them count as one. Where two bands cross, the interpolation can make the crossing look like a valley.", "The sums count the calculated bands' states within 1.2 eV of the band edges, with BoltzTraP2's limit on the Fermi function's argument (fd._FD_XMAX) set to 60. For the second set, our script finds the mean squared velocity at each energy in bins of 0.005 meV, on up to eight randomly shifted k-meshes.", "BoltzTraP2 interpolated the bands from 324 k-points that symmetry leaves distinct, and misses further points near the edges by about 1 meV. The crystal's lattice planes lie up to 10.8 Å apart, so each k-point near a band edge was put on a line of 12 across the zone, at right angles to those planes. As a check, the sums were repeated with lines of half as many, and with a Fourier series that is smoother from one line to the next, each time with other random shifts. That changes the given tables of Seebeck coefficients and conductivities by 2% or less, with a coefficient's size taken as at least 86 μV/K and at most 500.", "The highest power factor is sought among the dopings of 10¹⁷ to 10²¹ per cm³ that give the coefficient the carriers' own sign, and leave the Fermi level within 0.5 eV of the gap. At 900 K it is still rising at one of those limits."]}, "run_times": {"this_property": ["r²SCAN+SOC single point with band energies, 3 runs (16 atoms, 48 k-points): from 19 s (bands at 27 k-points) to 41 s (bands at 96 k-points) on 16 vCPUs (AMD EPYC), summing to 89 s.", "r²SCAN+SOC single point with band energies (16 atoms, 48 k-points, bands at 207 k-points): 85 s on 16 vCPUs (Intel Xeon).", "BoltzTraP2, band interpolation and Boltzmann transport, 3 runs (16 atoms, 26 bands): from 46 s to 49 s (both of those: 324 irreducible k-points) on 4 vCPUs (AMD EPYC), summing to 2.4 min.", "BoltzTraP2, band interpolation and search for valleys (16 atoms, 26 bands, 123 irreducible k-points): 4 s on 4 vCPUs (AMD EPYC).", "Together these used 56 vCPU-minutes."]}}